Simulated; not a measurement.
{"formula": "K2SnO2", "space_group": "P2_12_12_1", "property": "second-order optical susceptibility", "method": {"name": "r²SCAN perturbation theory to third order, for the electrons at low frequency with the ions held", "program": "The DFT code, with our own scripts for the figures over directions", "known_error": "In our tests on 17 crystals with gaps over 1.5 eV in r²SCAN, a main entry was typically 15% from the one measured with infrared light and at worst 3 times it, in NaNO₂, and small entries were far rougher."}, "notes": ["The response has local fields but no excitons, and keeps r²SCAN's own gap, which is about 2.7 eV on its k-mesh, though a mesh can miss the band edges.", "d is half of χ⁽²⁾, in Voigt's notation with x, y and z along a, b and c. Symmetry, and Kleinman's at low frequency, gives the entries that aren't listed, and all change sign in the inverted crystal.", "A powder's d is Kurtz and Perry's root mean square over orientations, which ignores phase matching. The largest d is a size, without its sign.", "Miller's ratio is the powder's d over the cube of the mean linear susceptibility.", "The values leave out spin–orbit coupling.", "The remaining notes are on the crystal's structure and ground state.", "The gap in r²SCAN is typically 20 to 30% too narrow, by our tests."], "values": {"powder_d_pm_per_V": 1.78, "largest_d_with_pump_and_harmonic_polarised_alike_pm_per_V": 2.43, "light_polarised_for_that_d": "at θ = 55° from z and φ = 45° from x", "d_pm_per_V": {"d14": -2.11}, "refractive_indices_for_light_polarised": {"along a": 1.877, "along b": 1.898, "along c": 1.849}, "miller_ratio_pm_per_V": 0.112}, "structure": {"cell": {"a": 5.574, "b": 7.226, "c": 10.799}, "sites": [["K", "4a", -0.0007, 0.1367, 0.2372], ["K", "4a", 0.0068, 0.1129, 0.9176], ["Sn", "4a", 0.0092, 0.608, 0.94], ["O", "4a", 0.0132, 0.4091, 0.0694], ["O", "4a", 0.1308, 0.3159, 0.4487]], "relaxed_in": "r²SCAN", "starting_structure": "a calculated one from the Materials Cloud three-dimensional crystals database, as copied in the data set Massive Atomic Diversity"}, "ground_state": {"method": "r²SCAN", "program": "dft", "energy_above_hull_meV_per_atom": 0, "magnetic_order": "none"}, "run_times": {"this_property": ["r²SCAN DFPT Raman tensors and χ⁽²⁾ with their ground state (20 atoms, 48 k-points, further k-points of its own for the field's response): 2.5 min on 16 vCPUs (Intel Xeon)."]}}